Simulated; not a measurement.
{"formula": "CdZnS2", "space_group": "P-4m2", "property": "point defect", "of": {"defect": "In on Cd's site"}, "method": {"name": "DD-RSH-CAM supercell at one k-point, with the atoms held where r²SCAN left them after a search in PBEsol, and corrected for its size", "program": "VASP 6.6.1, with our DFT code for the band gap and the permittivities, and pydefect 0.10.1 for the correction", "known_error": "Seventeen donors' levels were 0.19 eV from measured ones on average, but the six deeper than 0.1 eV were 0.4 off and the worst 1.7."}, "notes": ["Charges from +1 to −1 were calculated, in a supercell of 48 atoms whose images lie 10.5 Å apart. There, at one k-point, VASP relaxed eight defect structures with PBEsol, and then, with r²SCAN, the best at each charge that the defect held. A relaxation stops, often at its first step in the second functional, once it is predicted to gain under 4 meV more in the first or 8 meV in the second, and that gain is counted. One that runs out of steps may have up to 50 meV left. The size correction (after Kumagai and Oba) uses a static permittivity of 8.8 to 9.1 by axis.", "A DX centre isn't ruled out, since the search has missed that deep state of charge −1 in other such donors. Only the nearest neighbours are listed, so longer bonds may be left out.", "A shallow level's depth isn't the hybrid's own, since the model takes its mass and permittivity from the study in r²SCAN.", "The remaining notes are on the crystal's structure and ground state.", "The gap in r²SCAN is typically 20 to 30% too narrow, by our tests."], "values": {"host_band_gap_eV": 3.15, "stable_charges": [1, 0], "transition_levels": [{"charges": "+1/0", "above_valence_band_eV": 3.12, "below_conduction_band_eV": 0.03, "kind": "shallow donor"}]}, "structure": {"cell": {"a": 3.953, "c": 5.709}, "sites": [["Cd", "1a", 0, 0, 0], ["Zn", "1c", 0.5, 0.5, 0.5], ["S", "2g", 0, 0.5, 0.276]], "relaxed_in": "r²SCAN", "starting_structure": "a calculated one from the Materials Project"}, "ground_state": {"method": "r²SCAN", "program": "our DFT code", "energy_above_hull_meV_per_atom": 20, "magnetic_order": "none"}, "notes_on_the_results": {"notes": ["VASP then ran DD-RSH-CAM on three of the defect's structures and on the perfect cell, with the atoms held. Those are the states that were stable in r²SCAN or might become so, and the hybrid hasn't tested any other charge. The valence-band top is the perfect cell's highest level, moved by r²SCAN's step from its k-point to the true top, and the gap of 3.2 eV is DD-RSH-CAM's by our DFT code. DD-RSH-CAM's share of exact exchange falls from 100% at short range to 18% at long range, which is the inverse of the crystal's electronic permittivity, and is half way between at 0.4 Å.", "As the Fermi level rises through the gap, the defect's charge goes from +1 to 0. (+1/0) is shallow: no deeper state of its electron was found, and a hydrogen-like model with a calculated band mass of 0.18 free-electron masses binds it by roughly 0.031 eV. No negative state was found to be stable in the gap (though the crossing (+1/−1) lies only 0.26 eV inside the conduction band).", "Counting from the valence-band top, the study from r²SCAN's energies, in HSE06's gap of 2.5 eV, has (+1/0) shallow, about 0.031 eV from its own band's edge by a hydrogen-like model.", "At a charge of +1, it has 4 S at 2.48 Å, where Cd had 4 S at 2.53 Å.", "The remaining notes are on the crystal's structure and ground state.", "Another structure of this formula, one built by analogy in space group I-42d, lies 12 meV per atom below the crystal."]}, "run_times": {"this_property": ["Our DFT code, r²SCAN DFPT permittivity and Born charges with their ground state (4 atoms, 150 k-points, 600-point k-mesh for the field's response in a reduced basis): 75 s on 4 vCPUs (Intel Xeon).", "Our DFT code, RPA@r²SCAN dielectric matrix at one q-point with its ground state (4 atoms, 4 k-points, 801 empty bands, 150 eV screening cutoff): 10 s on 4 vCPUs (Intel Xeon).", "Our DFT code, DD-RSH-CAM single point (4 atoms, 108 k-points): 38 s on 16 vCPUs (Intel Xeon).", "Our DFT code, r²SCAN single point (4 atoms, 96 k-points): 2 s on 4 vCPUs (Intel Xeon).", "Our DFT code, HSE06 single point (4 atoms, 108 k-points): 6 s on 16 vCPUs (Intel Xeon).", "Our DFT code, r²SCAN single point with band energies (4 atoms, 216 k-points, bands at 4 k-points): 4 s on 4 vCPUs (Intel Xeon).", "Our DFT code, r²SCAN DFPT Γ-point phonons, permittivity and Born charges with their ground state (4 atoms, 150 k-points, 600-point k-mesh for the field's response in a reduced basis): 1.7 min on 4 vCPUs (Intel Xeon).", "pydefect, finite-size charge corrections, 14 runs: 1 to 5 s each on 4 vCPUs, summing to 42 s.", "Its runs, timed or not, include those on the perfect crystal, and the semilocal search for the defect's structures."]}}